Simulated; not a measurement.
{"formula": "Li2AgGeF8", "space_group": "Cmmm", "property": "electric field gradients and quadrupole couplings", "method": {"name": "r²SCAN", "program": "dft", "known_error": "In our tests on 74 crystals, none a known magnet or with a U, 83 quadrupole couplings lay typically 10% from the measured ones, but small ones can be far off, and in four salts with nearly degenerate d orbitals Fe's Mössbauer splittings were mostly 1.6 to 3 times too large."}, "notes": ["The gradients are for atoms at rest. Vzz is the tensor's principal value of largest size. A coupling is the size of eQVzz/h, for the isotope's tabulated quadrupole moment Q (Stone, IAEA, INDC(NDS)-0833, 2021). A site's number counts its element's sites in the structure's order.", "The gradients are those of the magnetic state, whose order, uneven filling of the orbitals or slight distortion can give a site a gradient or an asymmetry that the structure's symmetry forbids. Where it makes a site's atoms differ, the largest is given. An NQR line leaves out the hyperfine field of that order, which would split it.", "The remaining notes are on the crystal's structure and ground state.", "r²SCAN can choose the wrong magnetic order, or give one to a crystal that really has none."], "caution": "The crystal's structure or ground state is in some doubt; see the notes after the results.", "values": {"sites": {"Li": {"Vzz_1e21_V_per_m2": -0.051, "asymmetry": 0.02, "Vzz_axis": "along c", "isotope": "7Li", "quadrupole_coupling_size_MHz": 0.049, "highest_NQR_line_MHz": 0.025}, "Ag": {"Vzz_1e21_V_per_m2": 12.1, "asymmetry": 0.37}, "Ge": {"Vzz_1e21_V_per_m2": -3.66, "asymmetry": 0.18, "isotope": "73Ge", "quadrupole_coupling_size_MHz": 17.3, "highest_NQR_line_MHz": 2.88}, "F1": {"Vzz_1e21_V_per_m2": 13.0, "asymmetry": 0.23}, "F2": {"Vzz_1e21_V_per_m2": 14.8, "asymmetry": 0.24}, "F3": {"Vzz_1e21_V_per_m2": 12.7, "asymmetry": 0.52}}}, "structure": {"cell": {"a": 6.459, "b": 6.474, "c": 6.549}, "sites": [["Li", "4k", 0, 0, 0.2444], ["Ag", "2b", 0.5, 0, 0], ["Ge", "2c", 0.5, 0, 0.5], ["F", "4g", 0.1877, 0, 0], ["F", "4h", 0.2235, 0, 0.5], ["F", "8n", 0, 0.3049, 0.3009]], "relaxed_in": "r²SCAN", "starting_structure": "a calculated one from the Alexandria database"}, "ground_state": {"method": "r²SCAN", "program": "dft", "energy_above_hull_meV_per_atom": 44, "magnetic_order": "antiferromagnetic"}, "notes_on_the_results": {"notes": ["The remaining notes are on the crystal's structure and ground state.", "Without a U, the gap in r²SCAN of a compound with moments on an open d shell can be several times too narrow."]}, "run_times": {"this_property": ["r²SCAN single point with electric field gradients (24 atoms, 128 k-points, spin-polarised): 24 s on 16 vCPUs (Intel Xeon)."]}}